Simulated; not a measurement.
{"subject": "Diffusion of Be along the coincidence interface of Ir(111) with O-terminated α-quartz SiO2(0001)", "series": ["Solutes and the host's own atoms diffusing along the coincidence interface of Ir(111) with O-terminated α-quartz SiO2(0001), in which the moving element changes", "Diffusion of Be along interfaces of Ir (fcc), in which the liner or cap changes"], "method": "Plane-wave PAW r²SCAN, at a cutoff of 570 eV, with no spin–orbit coupling, zero-point energy, tunnelling or entropy. The periodic cell has 146 sites and one defect, 9.8 Å from its images. Its size is fixed, as are the atoms at its second interface, 12.7 Å away through the Ir and 11.2 Å on the other side. The perfect crystal's cell has 108 sites, and meshes that are about as dense. A learned potential proposed the defect's forms and the hops between them, some of several atoms at once, from 4.5 Å into the Ir, where heights are negative, to 1.0 Å beyond the interface. The guest wasn't tried on the sites of the SiO2 or inside that, where it may lie lower. An optimiser of ours then relaxed on r²SCAN's forces the forms that might be lowest, and the forms and saddles of the lowest routes, aiming at 0.03 eV/Å, on 6 k-points and with a Gaussian smearing of 0.25 eV. Those runs had no spin. It passed by those of the host's hops that the potential, corrected by the case's DFT results, put about 0.3 eV or more under their route's top. Hops in which atoms pass from site to site in a ring round the cell were left out. Each relaxed hop was traced from end to end, in steps that move no atom by more than about 1 Å, so a short one may have no points but its ends and its top. No frequencies were calculated. Each energy is a single point on 31 k-points, with a search for lower electronic states, extrapolated from a smearing of 0.15 eV. There the program solves a few k-points and interpolates to the rest, and the search's trials take a coarser mesh. The other methods are such single points on r²SCAN's deciding structures, on 31 k-points, scaled to their own volume of Ir: PBEsol (510 eV, lengths × 0.9959) and RPBE (510 eV, lengths × 1.011). Lengths, charges and moments are r²SCAN's. A route is a chain of hops that carries Be on without end, at least partly along the named direction, and its migration barrier is its highest point over that defect's lowest form. A guest and its vacancy or extra atom travel together, within about half the cell's width, so routes on which they part are left out. Each activation energy counts from the lowest state in its own cell, so where the interface binds the mover it can have a higher one than the crystal and still carry more. An activation energy adds the cost of forming that defect from the lowest state of Be in the same cell, with the host's atoms taken from or given to the perfect crystal.", "known_errors": "In random cases without a gap, a second search, twice as hard and on another potential, changed the easiest direction's value by 0.03 eV on average (2% of the mean value), and by over 0.1 eV in 4 of 32, and the other direction's by 0.02 eV on average (1% of the mean value), and by over 0.1 eV in 3 of 32. In tests, mostly of metals' grain boundaries, a new search in a cell of about twice the area changed the easiest direction's value by 0.15 eV on average (8% of the mean value), and by over 0.1 eV in 7 of 12, and the other direction's by 0.13 eV on average (6% of the mean value), and by over 0.1 eV in 3 of 11. One ordered boundary or interface at 0 K isn't a real one, which is more disordered and has many routes.", "lab_check": "This sort missed its lab check, of activation energies along wires' interfaces. Differences between liners or caps were off by 0.39 eV, or 128% of their measured size. Real liners and caps are often amorphous, and ours are crystals.", "clean_interface": {"method": "r²SCAN", "surface_cells_of_wire_and_partner": [13, 4], "angle_between_their_shortest_lattice_vectors_deg": 13.9, "wire_strain_percent": 0, "partner_principal_strains_percent": [-0.4, -0.4], "wire_thickness_A": 12.7, "partner_thickness_A": 11.1, "wire_atoms_in_a_full_layer": 13, "wire_atoms_added_at_the_interface": 0, "wires_outer_layers": [{"atoms": 13, "spacing_from_the_partners_first_layer_A": 1.86}], "pairs_across_the_interface": {"Ir-O": {"shortest_A": 1.94, "within_2.48_A": {"pairs_per_nm2": 14.4, "mean_A": 2.1}}, "Ir-Si": {"shortest_A": 3.01, "within_3.02_A": {"pairs_per_nm2": 1.2, "mean_A": 3.01}}}, "work_of_parting_one_layer_within_the_wire_J_m2": 5.17, "partner": "Every layer of it has distorted, by 0.25 to 0.74 Å.", "found_by": "learned potentials' searches over translations and the number of the wire's atoms, with the lowest forms relaxed in r²SCAN. The orientation and termination were chosen, and the interface was kept sharp."}, "doubts": ["Some of these results are doubtful; see the notes after them."], "in_the_perfect_crystal": [{"defect": "Be on a site", "searched": {"PET-MAD": {"starts": 5, "forms": 1}, "r²SCAN": {"forms": 1}}, "forms": [{"form": "A", "Be": {"neighbours_A": {"Ir": [2.68, 2.68, 2.68, 2.68, 2.69, 2.69, 2.69, 2.69, 2.69, 2.69, 2.69, 2.69]}, "next_atom_beyond_those_A": 3.82, "Voronoi_volume_A3": 13.7, "from_the_nearest_Ir_site_A": 0.0, "Bader_charge_e": 1.63}, "over_the_lowest_form_eV": {"r²SCAN": 0.0}}], "lowest_form_over_the_lowest_state_of_Be_here_eV": {"r²SCAN": 0.0, "PBEsol": 0.0, "RPBE": 0.0}}, {"defect": "Be in place of Ir, with one Ir vacancy", "searched": {"PET-MAD": {"starts": 20, "forms": 6, "paths": 10}, "r²SCAN": {"forms": 4, "paths": 2}}, "forms": [{"form": "A", "Be": {"neighbours_A": {"Ir": [2.58, 2.62, 2.62, 2.62, 2.62, 2.69, 2.69, 2.76, 2.76, 2.76, 2.76, 2.86]}, "next_atom_beyond_those_A": 3.72, "Voronoi_volume_A3": 13.8, "from_the_nearest_Ir_site_A": 0.15, "Bader_charge_e": 1.63}, "emptiest_Ir_site_before_it_was_emptied": {"neighbours_A": {"Ir": [2.72, 2.72, 2.72, 2.72, 2.72, 2.72, 2.72, 2.72, 2.72, 2.72, 2.72, 2.72]}, "next_atom_beyond_those_A": 3.84, "Voronoi_volume_A3": 14.2}, "nearest_atom_to_that_site_now_A": 2.68, "Be_to_that_A": 5.29, "over_the_lowest_form_eV": {"r²SCAN": 0.0}}, {"form": "B", "Be": {"neighbours_A": {"Ir": [2.66, 2.66, 2.66, 2.67, 2.67, 2.69, 2.69, 2.69, 2.69, 2.71, 2.74, 2.74]}, "next_atom_beyond_those_A": 3.81, "Voronoi_volume_A3": 13.7, "from_the_nearest_Ir_site_A": 0.03, "Bader_charge_e": 1.63}, "emptiest_Ir_site_before_it_was_emptied": {"neighbours_A": {"Ir": [2.72, 2.72, 2.72, 2.72, 2.72, 2.72, 2.72, 2.72, 2.72, 2.72, 2.72, 2.72]}, "next_atom_beyond_those_A": 3.84, "Voronoi_volume_A3": 14.2}, "nearest_atom_to_that_site_now_A": 2.67, "Be_to_that_A": 4.74, "over_the_lowest_form_eV": {"r²SCAN": 0.06}}, {"form": "C", "Be": {"neighbours_A": {"Ir": [2.65, 2.66, 2.66, 2.66, 2.66, 2.66, 2.71, 2.71, 2.71, 2.71, 2.73]}, "next_atom_beyond_those_A": 3.76, "Voronoi_volume_A3": 14.8, "from_the_nearest_Ir_site_A": 0.05, "Bader_charge_e": 1.61}, "emptiest_Ir_site_before_it_was_emptied": {"neighbours_A": {"Ir": [2.72, 2.72, 2.72, 2.72, 2.72, 2.72, 2.72, 2.72, 2.72, 2.72, 2.72, 2.72]}, "next_atom_beyond_those_A": 3.84, "Voronoi_volume_A3": 14.2}, "nearest_atom_to_that_site_now_A": 2.66, "Be_to_that_A": 2.67, "over_the_lowest_form_eV": {"r²SCAN": 0.21}}], "lowest_form_over_the_lowest_state_of_Be_here_eV": {"r²SCAN": 1.66, "PBEsol": 1.91, "RPBE": 1.57}, "main_hops": [{"hop": 1, "between_forms": ["C", "C"], "atoms_that_move_A": [["Be", 2.63]], "Be_at_the_top": {"neighbours_A": {"Ir": [2.33, 2.33, 2.33, 2.33]}, "next_atom_beyond_those_A": 2.98, "Voronoi_volume_A3": 16.7, "Bader_charge_e": 1.64}, "top_over_its_two_ends_eV": {"r²SCAN": [0.07, 0.07]}, "top_over_the_lowest_form_eV": {"r²SCAN": 0.28}}, {"hop": 2, "between_forms": ["C", "C"], "atoms_that_move_A": [["Ir", 2.63]], "Ir_at_the_top": {"neighbours_A": {"Be": [2.24], "Ir": [2.44, 2.54, 2.65, 2.65, 2.85]}, "next_atom_beyond_those_A": 3.15, "Voronoi_volume_A3": 17.5, "Bader_charge_e": -0.36}, "top_over_its_two_ends_eV": {"r²SCAN": [1.64, 1.64]}, "top_over_the_lowest_form_eV": {"r²SCAN": 1.85}}], "lowest_route_in_any_direction": {"hops_in_a_repeat": 4, "repeat_A": 2.72, "highest_hop": 2, "migration_barrier_eV": {"r²SCAN": 1.85, "PBEsol": 1.95, "RPBE": 1.72}}}, {"defect": "Be as an interstitial, or on a site beside an interstitial Ir atom", "not_calculated": "The learned potential put this defect's forms, and any routes that it found, over 1 eV above another's."}], "at_the_interface": [{"defect": "Be on a site", "searched": {"PET-MAD": {"starts": 42, "forms": 26}, "r²SCAN": {"forms": 3}}, "forms": [{"form": "A", "Be": {"height_A": 1.08, "neighbours_A": {"O": [1.54, 1.65, 1.67]}, "next_atom_beyond_those_A": 2.35, "Voronoi_volume_A3": 10.3, "from_the_nearest_Ir_site_A": 2.39, "Bader_charge_e": 1.74}, "over_the_lowest_form_eV": {"r²SCAN": 0.0}}], "lowest_form_over_the_lowest_state_of_Be_here_eV": {"r²SCAN": 1.55, "PBEsol": 1.47, "RPBE": 1.14}}, {"defect": "Be in place of Ir, with one Ir vacancy", "not_calculated": "The learned potential put this defect's forms, and any routes that it found, over 1 eV above another's."}, {"defect": "Be as an interstitial, or on a site beside an interstitial Ir atom", "searched": {"PET-MAD": {"starts": 307, "forms": 103, "paths": 232}, "r²SCAN": {"forms": 8, "paths": 5, "further_tops_looked_at": 1}}, "forms": [{"form": "A", "Be": {"height_A": 1.25, "neighbours_A": {"O": [1.55, 1.56, 1.57]}, "next_atom_beyond_those_A": 2.63, "Voronoi_volume_A3": 9.7, "from_the_nearest_Ir_site_A": 2.64, "Bader_charge_e": 1.76}, "host_atoms_well_off_their_sites": 3, "over_the_lowest_form_eV": {"r²SCAN": 0.0}}, {"form": "B", "Be": {"height_A": 1.2, "neighbours_A": {"O": [1.55, 1.68, 1.83]}, "next_atom_beyond_those_A": 2.4, "Voronoi_volume_A3": 10.1, "from_the_nearest_Ir_site_A": 2.42, "Bader_charge_e": 1.73}, "over_the_lowest_form_eV": {"r²SCAN": 1.57}}, {"form": "C", "Be": {"height_A": 1.25, "neighbours_A": {"O": [1.56, 1.7, 1.84]}, "next_atom_beyond_those_A": 2.39, "Voronoi_volume_A3": 10.1, "from_the_nearest_Ir_site_A": 2.41, "Bader_charge_e": 1.73}, "over_the_lowest_form_eV": {"r²SCAN": 1.7}}], "lowest_form_over_the_lowest_state_of_Be_here_eV": {"r²SCAN": 0.0, "PBEsol": 0.0, "RPBE": 0.0}, "main_hops": [{"hop": 1, "between_forms": ["C", "B"], "atoms_that_move_A": [["Be", 3.63], ["O", 0.87]], "Be_at_the_top": {"height_A": 1.2, "neighbours_A": {"O": [1.49, 1.64]}, "next_atom_beyond_those_A": 2.28, "Voronoi_volume_A3": 9.7, "Bader_charge_e": 1.73}, "top_over_its_two_ends_eV": {"r²SCAN": [0.49, 0.62]}, "top_over_the_lowest_form_eV": {"r²SCAN": 2.19}}], "lowest_route_along_[-101]": {"hops_in_a_repeat": 6, "repeat_A": {"[-101]": 9.52, "[1-21]": 2.35}, "highest_hop": 1, "migration_barrier_eV": {"r²SCAN": 2.19, "PBEsol": 1.96, "RPBE": 1.78}}, "lowest_route_along_[1-21]": {"hops_in_a_repeat": 6, "repeat_A": {"[-101]": 9.52, "[1-21]": 2.35}, "highest_hop": 1, "migration_barrier_eV": {"r²SCAN": 2.19, "PBEsol": 1.96, "RPBE": 1.78}}}], "result": {"in the perfect crystal": {"carried_in_r²SCAN_by": "Be in place of Ir, with one Ir vacancy", "activation_energy_eV": {"r²SCAN": 3.51, "PBEsol": 3.86, "RPBE": 3.29}}, "along [-101]": {"carried_in_r²SCAN_by": "Be as an interstitial, or on a site beside an interstitial Ir atom", "activation_energy_eV": {"r²SCAN": 2.19, "PBEsol": 1.96, "RPBE": 1.78}}, "along [1-21]": {"carried_in_r²SCAN_by": "Be as an interstitial, or on a site beside an interstitial Ir atom", "activation_energy_eV": {"r²SCAN": 2.19, "PBEsol": 1.96, "RPBE": 1.78}}, "segregation_energy_eV_negative_if_bound": {"r²SCAN": -4.28, "PBEsol": -3.88, "RPBE": -3.6}, "easiest_top_over_the_lowest_state_in_the_perfect_crystal_eV": {"r²SCAN": -2.08, "PBEsol": -1.92, "RPBE": -1.82}, "easiest_direction_less_the_perfect_crystal_eV": {"r²SCAN": -1.32, "PBEsol": -1.9, "RPBE": -1.51}, "agreement": "The methods agree on the sign. In r²SCAN, PBEsol and RPBE the activation energy is lower along the interface. They span 0.58 eV, or 31% of the largest.", "with_the_segregation_energy_counted": {"about": "That difference plus the segregation energy is the change in the activation energy of the flux of Be, while it's dilute and in equilibrium with the perfect crystal. A strongly bound one soon fills its sites, and then gains less.", "easiest_direction_less_the_perfect_crystal_eV": {"r²SCAN": -5.6, "PBEsol": -5.78, "RPBE": -5.11}, "agreement": "The methods agree on the sign. In r²SCAN, PBEsol and RPBE that flux has a lower activation energy along the interface. They span 0.67 eV, or 12% of the largest."}, "log10_rates": {"about": "The common logarithm of (kT/h) exp(−E/kT), per second, with that activation energy as E. The prefactor is assumed, and entropies and correlation are left out, so it may be off by a few powers of ten.", "at_100_C": {"easiest direction": {"r²SCAN": -16.7, "PBEsol": -13.6, "RPBE": -11.2, "spread": 5.5}, "perfect crystal": {"r²SCAN": -34.5, "PBEsol": -39.2, "RPBE": -31.5, "spread": 7.7}}, "at_400_C": {"easiest direction": {"r²SCAN": -3.2, "PBEsol": -1.5, "RPBE": -0.2, "spread": 3.0}, "perfect crystal": {"r²SCAN": -13.1, "PBEsol": -15.8, "RPBE": -11.5, "spread": 4.3}}}}, "structures": {"of": "Be as an interstitial, or on a site beside an interstitial Ir atom, at the interface, relaxed in r²SCAN", "cell_A": [[9.5154, 2.3545, 0.0], [-6.7967, 7.0634, 0.0], [0.8996, 0.0481, 23.8872]], "interface_at_z_A": 11.94, "symbols": "Si Si Si Si O O O O O O O O Ir Ir Ir Ir Ir Ir Ir Ir Ir Ir Ir Ir Ir O O O O O O O O Si Si Si Si O O O O O O O O Si Si Si Si O O O O O O O O Si Si Si Si O O O O O O O O Si Si Si Si O O O O O O O O Ir Ir Ir Ir Ir Ir Ir Ir Ir Ir Ir Ir Ir Ir Ir Ir Ir Ir Ir Ir Ir Ir Ir Ir Ir Ir Ir Ir Ir Ir Ir Ir Ir Ir Ir Ir Ir Ir Ir Ir Ir Ir Ir Ir Ir Ir Ir Ir Ir Ir Ir Ir Ir Ir Ir Ir Ir Ir Ir Ir Ir Ir Ir Ir Ir Be", "lowest_form_A": [[6.92, 3.02, 21.11], [3.66, 5.94, 20.97], [1.98, 1.24, 21.06], [-1.11, 5.53, 21.12], [6.95, 1.86, 22.28], [3.87, 4.54, 21.79], [-5.1, 6.9, 21.82], [-1.07, 4.18, 21.99], [-1.36, 6.79, 22.16], [1.69, 2.42, 22.22], [2.85, 6.95, 21.95], [6.92, 4.42, 21.89], [-5.23, 6.78, 23.82], [-0.68, 2.0, 0.01], [-2.09, 4.31, 0.05], [-2.53, 6.75, 23.87], [1.99, 2.03, 0.01], [0.62, 4.4, 0.06], [-0.79, 6.67, 0.04], [4.71, 2.02, 0.02], [4.2, 4.46, 23.78], [2.86, 6.81, 23.87], [7.37, 2.01, 0.01], [6.94, 4.45, 23.86], [4.71, 6.74, 0.04], [-2.14, 7.67, 13.06], [1.91, 5.06, 13.09], [0.27, 0.18, 12.65], [6.1, 5.3, 12.81], [0.75, 7.5, 13.03], [3.25, 2.83, 13.15], [4.97, 7.68, 12.73], [0.49, 2.74, 13.2], [1.03, 6.19, 13.9], [4.39, 1.93, 13.92], [5.6, 6.57, 13.75], [0.1, 1.26, 13.85], [5.7, 2.84, 14.23], [1.9, 6.59, 15.2], [1.28, 0.94, 14.85], [-2.8, 4.95, 14.65], [-0.27, 5.35, 14.36], [3.8, 1.56, 15.38], [4.44, 6.0, 14.71], [8.21, 3.43, 14.59], [6.83, 3.04, 15.37], [3.29, 6.05, 15.83], [2.37, 1.14, 15.99], [-1.43, 5.2, 15.46], [6.86, 1.7, 16.29], [3.09, 4.55, 16.38], [-4.33, 6.8, 16.73], [-1.22, 3.89, 16.39], [-1.33, 6.5, 16.42], [1.85, 2.31, 16.98], [3.66, 7.04, 17.03], [6.54, 4.28, 16.39], [-0.57, 7.64, 17.28], [2.45, 3.67, 17.59], [4.09, 8.44, 17.68], [7.38, 5.31, 17.33], [-1.7, 8.24, 18.29], [1.23, 4.47, 18.27], [2.8, 9.37, 17.95], [6.31, 6.17, 18.19], [0.66, 7.03, 18.15], [3.61, 3.32, 18.65], [-4.64, 5.88, 19.05], [-1.16, 2.2, 18.36], [1.23, 5.86, 19.12], [4.43, 2.15, 19.4], [-3.57, 4.75, 19.46], [9.17, 3.38, 19.08], [5.62, 2.86, 20.2], [2.78, 6.02, 19.6], [0.96, 1.58, 19.85], [-2.23, 5.47, 19.97], [0.31, 5.77, 20.42], [3.47, 1.36, 20.43], [5.21, 6.31, 20.64], [8.2, 2.71, 20.18], [-4.82, 5.97, 2.14], [0.62, 1.24, 2.19], [-0.74, 3.59, 2.2], [-2.11, 5.94, 2.21], [3.33, 1.26, 2.14], [2.0, 3.61, 2.18], [0.62, 5.97, 2.13], [-0.74, 8.31, 2.23], [4.68, 3.62, 2.12], [3.32, 5.96, 2.16], [1.98, 8.32, 2.12], [7.42, 3.61, 2.12], [6.04, 5.95, 2.17], [-3.47, 5.18, 4.39], [-4.84, 7.52, 4.37], [0.62, 2.82, 4.4], [-0.75, 5.17, 4.38], [-2.11, 7.53, 4.41], [3.33, 2.81, 4.37], [1.97, 5.18, 4.38], [0.61, 7.52, 4.38], [6.04, 2.82, 4.38], [4.68, 5.16, 4.39], [3.32, 7.52, 4.4], [8.76, 2.82, 4.37], [-2.12, 2.82, 4.36], [-2.12, 4.39, 6.61], [-3.47, 6.75, 6.62], [1.96, 2.04, 6.62], [0.6, 4.4, 6.61], [-0.75, 6.76, 6.6], [4.68, 2.04, 6.61], [3.32, 4.39, 6.63], [1.96, 6.74, 6.62], [7.4, 2.04, 6.62], [6.03, 4.4, 6.58], [4.68, 6.75, 6.61], [-6.2, 6.75, 6.59], [-0.76, 2.04, 6.63], [-0.78, 3.6, 8.85], [-2.12, 5.98, 8.84], [3.31, 1.25, 8.87], [1.94, 3.61, 8.85], [0.59, 5.96, 8.83], [-0.77, 8.3, 8.86], [4.67, 3.6, 8.81], [3.32, 5.94, 8.87], [1.94, 8.3, 8.84], [7.4, 3.62, 8.82], [6.04, 5.98, 8.78], [-4.85, 5.98, 8.76], [0.59, 1.27, 8.79], [0.51, 2.84, 11.03], [-0.81, 5.18, 10.96], [-2.12, 7.56, 11.06], [3.34, 2.84, 11.02], [1.96, 5.19, 11.0], [0.59, 7.53, 11.04], [6.05, 2.83, 10.94], [4.72, 5.18, 10.99], [3.34, 7.52, 10.95], [8.72, 2.84, 10.95], [-2.17, 2.89, 11.05], [-3.52, 5.26, 10.94], [1.89, 0.52, 10.95], [1.86, 3.51, 13.19]], "top_of_the_easiest_route_A": [[6.92, 3.02, 21.11], [3.66, 5.94, 20.97], [1.98, 1.24, 21.06], [-1.11, 5.53, 21.12], [6.95, 1.86, 22.28], [3.87, 4.54, 21.79], [-5.1, 6.9, 21.82], [-1.07, 4.18, 21.99], [-1.36, 6.79, 22.16], [1.69, 2.42, 22.22], [2.85, 6.95, 21.95], [6.92, 4.42, 21.89], [-5.23, 6.78, 23.82], [-0.68, 2.0, 0.01], [-2.09, 4.31, 0.05], [-2.53, 6.75, 23.87], [1.99, 2.03, 0.01], [0.62, 4.4, 0.06], [-0.79, 6.67, 0.04], [4.71, 2.02, 0.02], [4.2, 4.46, 23.78], [2.86, 6.81, 23.87], [7.37, 2.01, 0.01], [6.94, 4.45, 23.86], [4.71, 6.74, 0.04], [-2.05, 7.68, 13.02], [1.97, 5.17, 12.93], [0.48, -0.04, 12.6], [6.89, 5.47, 13.29], [0.74, 7.52, 13.03], [3.4, 2.88, 13.0], [5.53, 7.7, 12.84], [0.19, 2.54, 13.08], [1.1, 6.17, 13.85], [4.47, 1.99, 13.81], [5.94, 6.64, 13.96], [0.3, 1.1, 13.76], [5.82, 2.89, 14.19], [2.04, 6.54, 15.12], [1.36, 0.85, 14.89], [-2.77, 5.11, 15.09], [-0.22, 5.39, 14.4], [3.91, 1.63, 15.28], [4.62, 5.97, 14.61], [8.24, 3.29, 14.37], [6.91, 2.98, 15.39], [3.49, 6.22, 15.74], [2.47, 1.4, 15.94], [-1.25, 5.23, 15.62], [6.96, 1.68, 16.3], [3.42, 4.9, 16.66], [-4.2, 7.32, 17.04], [-1.03, 3.87, 16.46], [-1.13, 6.48, 16.61], [1.9, 2.75, 16.58], [3.9, 7.49, 16.62], [6.76, 4.28, 16.34], [-0.46, 7.7, 17.39], [2.53, 3.89, 17.54], [4.2, 8.68, 17.63], [7.47, 5.34, 17.35], [-1.62, 8.33, 18.31], [1.24, 4.61, 18.19], [2.81, 9.45, 17.94], [6.33, 6.19, 18.12], [0.79, 7.21, 18.29], [3.5, 3.25, 18.65], [-4.66, 5.84, 19.0], [-1.18, 2.25, 18.47], [1.26, 5.92, 19.14], [4.42, 2.17, 19.42], [-3.57, 4.74, 19.43], [9.16, 3.4, 19.12], [5.6, 2.91, 20.22], [2.81, 6.01, 19.59], [0.97, 1.59, 19.86], [-2.23, 5.46, 19.96], [0.32, 5.76, 20.43], [3.48, 1.35, 20.45], [5.21, 6.3, 20.61], [8.21, 2.68, 20.2], [-4.82, 5.97, 2.14], [0.61, 1.24, 2.19], [-0.75, 3.59, 2.2], [-2.12, 5.93, 2.2], [3.32, 1.26, 2.14], [1.99, 3.61, 2.18], [0.61, 5.97, 2.13], [-0.76, 8.31, 2.22], [4.67, 3.62, 2.11], [3.32, 5.96, 2.15], [1.98, 8.32, 2.11], [7.41, 3.61, 2.12], [6.03, 5.94, 2.17], [-3.49, 5.18, 4.38], [-4.85, 7.52, 4.37], [0.6, 2.82, 4.4], [-0.77, 5.17, 4.38], [-2.12, 7.53, 4.4], [3.31, 2.81, 4.37], [1.95, 5.18, 4.38], [0.59, 7.52, 4.37], [6.03, 2.81, 4.38], [4.66, 5.16, 4.38], [3.3, 7.52, 4.39], [8.75, 2.82, 4.36], [-2.13, 2.82, 4.36], [-2.14, 4.38, 6.6], [-3.49, 6.75, 6.62], [1.94, 2.04, 6.62], [0.57, 4.39, 6.61], [-0.78, 6.76, 6.6], [4.66, 2.05, 6.6], [3.3, 4.39, 6.6], [1.93, 6.74, 6.61], [7.37, 2.05, 6.61], [6.01, 4.39, 6.58], [4.66, 6.75, 6.6], [-6.22, 6.75, 6.58], [-0.79, 2.04, 6.63], [-0.8, 3.61, 8.83], [-2.15, 5.98, 8.83], [3.27, 1.25, 8.88], [1.91, 3.6, 8.88], [0.56, 5.97, 8.83], [-0.8, 8.3, 8.85], [4.63, 3.59, 8.8], [3.25, 5.96, 8.83], [1.9, 8.32, 8.79], [7.38, 3.62, 8.84], [5.99, 5.98, 8.77], [-4.88, 5.97, 8.77], [0.57, 1.27, 8.79], [0.51, 2.83, 11.05], [-0.82, 5.18, 10.95], [-2.13, 7.56, 11.04], [3.31, 2.84, 11.02], [1.92, 5.18, 11.0], [0.56, 7.54, 11.04], [6.02, 2.87, 10.96], [4.63, 5.18, 10.91], [3.28, 7.51, 10.91], [8.67, 2.85, 11.0], [-2.22, 2.88, 11.02], [-3.55, 5.21, 10.94], [1.87, 0.49, 10.95], [-1.96, 1.79, 13.14]]}, "notes_on_the_results": {"doubts": ["For Be as an interstitial, or on a site beside an interstitial Ir atom, at the interface: the host can rebuild around it into a structure that is 0.16 eV lower in r²SCAN, at the relaxations' settings. That was set aside, so its forms here are only metastable, and a route through rebuilt ones might have a lower top."]}, "run_times": ["search for forms and paths on the learned potential PET-MAD, 14 runs (107 to 147 atoms): 2 to 1,639 s each on 8 vCPUs (AMD EPYC, Intel Xeon).", "search for forms and paths on the learned potential PET-MAD, 2 runs (145 to 147 atoms): 7,791 to 8,504 s each on 16 vCPUs (AMD EPYC, Intel Xeon).", "force constants on the learned potential PET-MAD, from which DFT's optimiser starts, 9 runs (146 to 147 atoms): 46 to 187 s each on 8 vCPUs (AMD EPYC, Intel Xeon).", "r²SCAN relaxations of forms, paths and saddles in the DFT code, 9 runs (146 to 147 atoms): 20 to 239 s each on one H100.", "r²SCAN single point, with a search for lower electronic states, in the DFT code, 11 runs (107 to 147 atoms): 40 to 67 s each on one H100.", "PBEsol stresses of the perfect crystal, for its lattice, in the DFT code (1 atoms): 5 s on 16 vCPUs (AMD EPYC).", "PBEsol single point, with a search for lower electronic states, in the DFT code, 7 runs (107 to 147 atoms): 23 to 28 s each on one H100.", "RPBE stresses of the perfect crystal, for its lattice, in the DFT code (1 atoms): 5 s on 16 vCPUs (AMD EPYC).", "RPBE single point, with a search for lower electronic states, in the DFT code, 7 runs (107 to 147 atoms): 24 to 26 s each on one H100.", "r²SCAN single point, with a search for lower electronic states, in the DFT code, 2 runs (108 to 146 atoms): 48 to 49 s each on one H200.", "PBEsol single point, with a search for lower electronic states, in the DFT code, 2 runs (108 to 146 atoms): 22 s each on one H200.", "RPBE single point, with a search for lower electronic states, in the DFT code, 2 runs (108 to 146 atoms): 22 to 29 s each on one H200.", "r²SCAN relaxations of forms, paths and saddles in the DFT code, 6 runs (107 to 108 atoms): 399 to 1,130 s each on 8 vCPUs (AMD EPYC 9755)."]}